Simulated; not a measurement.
{"formula": "LaSbO2Se", "space_group": "Cmcm", "property": "electric field gradients and quadrupole couplings", "method": {"name": "r²SCAN", "program": "dft", "known_error": "In our tests on 74 crystals, 83 quadrupole couplings of various elements lay typically 10% from the measured ones, and within 25% four times in five, though small ones can be far off."}, "notes": ["The gradients are for atoms at rest. Vzz is the tensor's principal value of largest size. A coupling is the size of eQVzz/h, for the isotope's tabulated quadrupole moment Q (Stone, IAEA, INDC(NDS)-0833, 2021).", "Spin–orbit coupling is left out, which can move the gradients at and beside Sb. In our tests it moved some heavy elements' by next to nothing, and Bi's in Bi₂Se₃ by over half.", "The remaining notes are on the crystal's structure and ground state.", "The gap in r²SCAN is typically 20 to 30% too narrow, by our tests."], "caution": "Some of these results are doubtful; see the notes after them.", "values": {"sites": {"La": {"Vzz_1e21_V_per_m2": 4.38, "asymmetry": 0.29, "isotope": "139La", "quadrupole_coupling_size_MHz": 21.8, "highest_NQR_line_MHz": 4.64}, "Sb": {"Vzz_1e21_V_per_m2": -23.5, "asymmetry": 0.11, "Vzz_axis": "along b", "isotope": "121Sb", "quadrupole_coupling_size_MHz": 309, "highest_NQR_line_MHz": 92.4}, "O": {"Vzz_1e21_V_per_m2": 5.41, "asymmetry": 0.82, "isotope": "17O", "quadrupole_coupling_size_MHz": 3.35, "highest_NQR_line_MHz": 0.912}, "Se": {"Vzz_1e21_V_per_m2": 1.89, "asymmetry": 0.64}}}, "structure": {"cell": {"a": 5.582, "b": 12.04, "c": 5.487}, "sites": [["La", "4c", 0, 0.1264, 0.25], ["Sb", "4c", 0, 0.4185, 0.25], ["O", "8e", 0.2689, 0, 0], ["Se", "4c", 0, 0.7541, 0.25]], "relaxed_in": "r²SCAN", "starting_structure": "a calculated one from the Alexandria database"}, "ground_state": {"method": "r²SCAN", "program": "dft", "energy_above_hull_meV_per_atom": 47, "magnetic_order": "none"}, "notes_on_the_results": {"notes": ["By Löwdin's projections, Sb's p orbital along the axis of Vzz holds 0.81 electrons, and the two across it 0.56 each on average. These counts move charge from anions to cations, so they compare only between sites with like neighbours, and to about 0.03 electron. In our tests such counts followed large changes of a gradient, but not always those of about 10%.", "Where the asymmetry is near 1, Vzz's sign and axis say little."]}, "run_times": {"this_property": ["r²SCAN single point with electric field gradients (10 atoms, 200 k-points): 15 s on 4 vCPUs (AMD EPYC).", "r²SCAN single point (10 atoms, 200 k-points): 21 s on 4 vCPUs (AMD EPYC).", "Together these used 2.4 vCPU-minutes."]}}